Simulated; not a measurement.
{"material": "amorphous Zr₄₅La₂₃Ta₁₈Hf₁₄ oxide", "family": "amorphous high-κ oxides", "design": {"base": "Zr", "second": "La", "second_percent": 23, "third": "Hf", "third_percent": 14, "fourth": "Ta", "fourth_percent": 18, "nitrogen": 0}, "nominal_atomic_percent": {"Hf": 4.71, "La": 7.73, "O": 66.39, "Ta": 6.05, "Zr": 15.13}, "method": "One cell of this glass, which learned potentials quenched from the melt and DFT then relaxed. One cell's values scatter about the glass's. Springs kept the hot anions from pairing. So fast a quench leaves more disorder than a real glass has, and the composition may really crystallise or unmix. VASP then calculated the cells in r²SCAN+rVV10 at one k-point, without spin. A cell counts as relaxed if no force is over 0.15 eV/Å. A learned potential proposes how the ions follow a strain or a field, and directions in which it slides are pinned. That can leave one cell's modulus a fifth too high. The moduli are Voigt's averages, an upper bound. Neighbours are counted within 1.32 times the cation's usual distance to its three nearest anions, and their means are over the cations. The mean bond length averages each kind of bond's median. The formation energy is from the elements' crystals and molecules, whose runs had their own cutoff and k-meshes, with no correction. The electrons' responses are plain r²SCAN's. The spectrum is of independent electrons on a finer mesh, with the empty bands raised by HSE06's shift. Tauc's line is fitted where α is 30,000 to 200,000 per cm, and no gap is given where it ends well below the cells' lowest transitions. The index is at 633 nm, from ε∞ in a finite field, with that spectrum's dispersion.", "check_against_measurements": {"summary": "Against measurements on dense films and bulk glasses of oxides and oxynitrides, this method's mean error, and its root-mean-square error in a change, were: density 1% low and 5% (45 cases); Young's modulus 18% low and 21% (29 cases); index 1% high and 3% (34 cases); dielectric constant κ 3% low and 37% (76 cases); Tauc gap 13% low and 23% (31 cases, and 1 with no value). Over amorphous materials of all sorts, they were 1% high and 2% for 50 bond lengths, and 1% high and 13% for 53 coordination numbers. No formation energy or thermal conductivity was compared.", "properties": {"density": {"bar": "met", "least_change_taken_as_resolved": "12%"}, "Young's modulus": {"bar": "missed, with an error in a change of 21% (23% among films), against a bar of 11% and 64% for predicting no change", "least_change_taken_as_resolved": "26%"}, "refractive index": {"bar": "missed, with an error in a change of 4.1% among films, against a bar of 3.5% and 19% for predicting no change", "least_change_taken_as_resolved": "7%"}, "dielectric constant κ": {"bar": "missed, with an error in a change of 37% (45% among films), against a bar of 15% and 90% for predicting no change", "least_change_taken_as_resolved": "57%"}, "Tauc gap": {"bar": "missed, with an error in a change of 23%, against a bar of 9% and 39% for predicting no change", "least_change_taken_as_resolved": "26%"}, "mean bond length": {"bar": "missed, with an error in a change of 2.7% among films, against a bar of 2% and 22% for predicting no change", "least_change_taken_as_resolved": "4%"}, "mean coordination number": {"bar": "missed, with an error in a change of 13% (15% among films), against a bar of 10% and 69% for predicting no change", "least_change_taken_as_resolved": "17%"}}}, "known_limit": "In the comparison with measurements, five of nine films with much La or Zr had a calculated κ of 1.6 to 1.8 times the measured one, though two of LaLuO₃ had a third too little. So a rise in κ that comes from adding either may not be real.", "atoms_in_the_cell": {"Hf": 5, "La": 7, "O": 68, "Ta": 7, "Zr": 15}, "density_g_per_cm3": 7.069, "youngs_modulus_gpa": 120.129, "mean_coordination": 6.941, "mean_bond_length_angstrom": 2.203, "formation_energy_ev_per_atom": -3.579, "bulk_modulus_gpa": 112.347, "shear_modulus_gpa": 45.442, "failures": [], "structure_from_the_learned_potential": {"cubic_cell_side_angstrom": 10.975, "positions_angstrom": {"Hf": [[1.58, 7.821, 0.657], [0.304, 10.106, 5.184], [2.22, 10.882, 2.057], [7.996, 5.378, 4.991], [10.075, 9.675, 2.033]], "La": [[7.367, 7.288, 1.454], [4.931, 0.214, 7.478], [7.405, 7.375, 8.306], [1.118, 4.165, 2.462], [10.315, 1.856, 10.6], [2.82, 7.551, 7.386], [8.063, 3.464, 1.869]], "O": [[10.214, 0.953, 5.804], [4.55, 1.576, 5.455], [5.831, 4.097, 0.689], [4.317, 10.587, 2.618], [3.938, 4.635, 9.506], [8.175, 3.313, 5.855], [3.594, 9.259, 8.904], [4.714, 2.641, 8.377], [0.892, 5.875, 10.927], [8.802, 5.589, 0.752], [7.44, 8.939, 6.495], [9.916, 4.477, 9.34], [5.722, 4.122, 5.987], [6.748, 4.157, 8.536], [6.396, 6.786, 5.083], [3.605, 7.299, 4.363], [8.017, 9.474, 2.471], [5.817, 1.824, 3.002], [6.566, 0.799, 9.115], [1.192, 8.509, 9.634], [2.018, 1.114, 0.237], [9.388, 10.573, 0.243], [0.862, 9.849, 0.835], [2.241, 2.817, 6.755], [5.208, 6.456, 7.954], [7.007, 0.867, 0.804], [1.289, 5.975, 7.672], [2.676, 1.837, 2.717], [6.641, 4.449, 3.702], [8.249, 1.863, 3.707], [4.184, 9.452, 5.983], [8.483, 5.639, 6.927], [10.61, 3.508, 6.707], [3.268, 9.575, 0.409], [5.984, 9.199, 9.158], [1.622, 6.472, 2.221], [2.486, 10.697, 4.207], [3.78, 3.96, 3.679], [5.774, 6.868, 10.627], [3.109, 4.171, 0.938], [4.896, 6.137, 2.16], [8.534, 7.141, 3.92], [5.888, 9.416, 0.757], [1.062, 2.778, 9.222], [7.018, 0.798, 6.154], [1.636, 8.512, 5.512], [2.46, 8.773, 2.682], [3.541, 5.266, 6.337], [8.585, 9.955, 8.703], [10.386, 7.923, 0.714], [1.602, 0.417, 6.268], [9.384, 1.717, 8.112], [5.92, 9.244, 3.896], [0.216, 0.037, 3.028], [10.443, 9.585, 6.896], [9.466, 4.507, 3.843], [3.344, 7.078, 10.784], [10.352, 2.976, 1.618], [2.9, 0.882, 8.67], [8.096, 8.373, 10.581], [8.162, 2.859, 10.453], [0.258, 0.037, 9.129], [9.025, 9.898, 4.777], [4.519, 1.976, 0.094], [0.924, 2.91, 4.447], [9.766, 7.233, 9.043], [10.924, 8.441, 3.559], [1.126, 5.703, 4.644]], "Ta": [[10.121, 5.977, 10.409], [1.5, 7.396, 3.896], [4.663, 8.583, 10.416], [7.618, 8.62, 4.644], [3.905, 9.279, 4.177], [4.918, 4.619, 7.72], [4.474, 5.509, 0.449]], "Zr": [[7.365, 10.331, 10.367], [9.83, 2.662, 4.703], [8.746, 10.782, 6.851], [3.013, 2.628, 9.76], [6.305, 10.838, 2.349], [4.837, 5.498, 4.465], [1.363, 4.611, 6.359], [10.178, 9.149, 9.752], [8.744, 3.719, 7.887], [6.258, 2.572, 9.989], [0.563, 1.644, 7.539], [2.622, 1.723, 4.968], [6.487, 2.355, 4.968], [2.085, 10.467, 9.859], [4.31, 2.787, 2.036]]}}, "structure_relaxed_by_dft": {"cubic_cell_side_angstrom": 10.949, "positions_angstrom": {"Hf": [[1.589, 7.803, 0.665], [0.304, 10.079, 5.16], [2.199, 10.863, 2.04], [7.98, 5.359, 4.983], [10.046, 9.638, 2.029]], "La": [[7.318, 7.256, 1.474], [4.906, 0.207, 7.47], [7.382, 7.351, 8.29], [1.102, 4.17, 2.443], [10.286, 1.844, 10.568], [2.846, 7.531, 7.379], [8.035, 3.427, 1.875]], "O": [[10.213, 0.946, 5.796], [4.55, 1.577, 5.444], [5.811, 4.068, 0.683], [4.3, 10.579, 2.616], [3.94, 4.64, 9.506], [8.158, 3.305, 5.847], [3.585, 9.26, 8.877], [4.686, 2.657, 8.358], [0.892, 5.843, 10.939], [8.742, 5.576, 0.764], [7.435, 8.912, 6.485], [9.892, 4.47, 9.34], [5.735, 4.136, 5.952], [6.73, 4.146, 8.502], [6.384, 6.772, 5.064], [3.594, 7.276, 4.331], [7.992, 9.44, 2.479], [5.814, 1.828, 2.995], [6.56, 0.803, 9.084], [1.203, 8.476, 9.616], [1.983, 1.126, 0.233], [9.353, 10.544, 0.254], [0.842, 9.827, 0.809], [2.247, 2.815, 6.743], [5.181, 6.438, 7.949], [6.982, 0.877, 0.798], [1.285, 5.984, 7.658], [2.663, 1.832, 2.704], [6.636, 4.447, 3.671], [8.241, 1.836, 3.71], [4.195, 9.44, 5.97], [8.469, 5.629, 6.921], [10.587, 3.502, 6.697], [3.258, 9.566, 0.41], [5.979, 9.184, 9.132], [1.666, 6.455, 2.225], [2.47, 10.684, 4.181], [3.751, 3.932, 3.679], [5.759, 6.854, 10.602], [3.086, 4.143, 0.921], [4.886, 6.1, 2.161], [8.522, 7.114, 3.904], [5.868, 9.394, 0.762], [1.049, 2.8, 9.211], [6.998, 0.782, 6.144], [1.693, 8.525, 5.476], [2.438, 8.763, 2.654], [3.531, 5.246, 6.32], [8.576, 9.927, 8.685], [10.371, 7.892, 0.727], [1.617, 0.418, 6.24], [9.369, 1.703, 8.088], [5.894, 9.213, 3.881], [0.212, 0.038, 3.005], [10.43, 9.539, 6.872], [9.452, 4.484, 3.834], [3.339, 7.068, 10.765], [10.33, 2.975, 1.601], [2.849, 0.908, 8.637], [8.082, 8.343, 10.569], [8.142, 2.862, 10.4], [0.256, 0.034, 9.088], [9.012, 9.892, 4.762], [4.492, 1.94, 0.101], [0.931, 2.914, 4.44], [9.75, 7.211, 9.03], [10.902, 8.426, 3.556], [1.085, 5.689, 4.64]], "Ta": [[10.092, 5.97, 10.418], [1.497, 7.367, 3.898], [4.658, 8.57, 10.395], [7.6, 8.596, 4.632], [3.874, 9.268, 4.164], [4.907, 4.591, 7.679], [4.452, 5.477, 0.421]], "Zr": [[7.353, 10.308, 10.342], [9.822, 2.655, 4.703], [8.738, 10.766, 6.838], [2.98, 2.641, 9.764], [6.287, 10.814, 2.352], [4.824, 5.493, 4.409], [1.356, 4.605, 6.355], [10.155, 9.121, 9.729], [8.729, 3.713, 7.885], [6.235, 2.563, 9.97], [0.596, 1.626, 7.533], [2.624, 1.734, 4.942], [6.476, 2.34, 4.961], [2.073, 10.441, 9.832], [4.3, 2.772, 2.031]]}}, "run_times": ["melt and quench on the learned potential PET-MAD-S 1.6 (with VASP's single points, to correct its pressure), 6 runs (101 to 104 atoms): 6,495 to 7,102 s each on 4 vCPUs (AMD EPYC).", "r²SCAN+rVV10 relaxation in VASP, 6 runs (101 to 104 atoms): 397 to 2,379 s each on 16 vCPUs (AMD EPYC, Intel Xeon).", "r²SCAN response to a field in VASP, 4 runs (101 atoms): 1,597 to 4,111 s each on 16 vCPUs (AMD EPYC, Intel Xeon).", "r²SCAN+rVV10 force constants in VASP, 4 runs (101 atoms): 1,123 to 2,086 s each on 16 vCPUs (AMD EPYC).", "r²SCAN+rVV10 elastic constants in VASP, 6 runs (101 to 104 atoms): 1,604 to 3,780 s each on 16 vCPUs (AMD EPYC, Intel Xeon).", "HSE06 levels in VASP, 4 runs (101 atoms): 355 to 494 s each on 16 vCPUs (AMD EPYC, Intel Xeon).", "r²SCAN optical spectrum in VASP, 4 runs (101 atoms): 712 to 1,283 s each on 16 vCPUs (AMD EPYC, Intel Xeon)."]}